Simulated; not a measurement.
{"formula": "Sc4SbS3", "space_group": "P6_3/mmc", "property": "surface energy and work function", "of": {"face": "(1 0 -1 1)", "terminations": ["Sb (out of ScSb), with Sc at 0.83 Å, Sc at 1.32 Å, S at 1.73 Å, S at 1.89 Å, ScS at 2.60 Å, ScSb at 3.20 Å, S at 3.51 Å, Sc (out of ScSb) at 3.85 Å and Sc at 4.07 Å beneath it as cut", "Sb (out of ScSb), with Sc at 0.83 Å, Sc at 1.32 Å, S at 1.73 Å, ScS at 2.60 Å, ScSb at 3.20 Å, S at 3.51 Å, Sc (out of ScSb) at 3.85 Å and Sc at 4.07 Å beneath it as cut"]}, "method": {"name": "r²SCAN on a slab", "program": "dft", "known_error": "In our r²SCAN tests, work functions were 0.2 eV too low on average and up to 0.7 (37 faces of 16 crystals), and five elements' mean surface energies within 21% of measurement; compounds' are untested."}, "notes": ["The surface stress is rough: in our test on one face of a metal, it went from 0.8 to 1.9 N/m with the mesh and the thickness.", "The cut isn't flat, but goes round some atoms.", "The cut breaks 13.6 Sc–S (2.61 to 2.64 Å), 8.4 Sc–Sc (3.62 Å) and 4.2 Sc–Sb (2.89 Å) bonds per nm², for the two new faces together.", "The slab's two sides differ, so its energy and stress are their means, and any pair of numbers is in the order of the terminations.", "The slab is bare and stoichiometric. A learned potential (PET-OMat) chose its cut and starting positions, from which r²SCAN relaxed it, with its middle held. A reconstruction may have been missed, and no other thickness was tried.", "The values leave out spin–orbit coupling."], "values": {"mean_surface_energy_J_per_m2": 0.95, "work_function_eV": [3.69, 3.46], "mean_tensile_surface_stress_averaged_over_directions_N_per_m": 1.6, "outer_atoms_move_out_from_slab_middle_A": [{"Sb": 0.34}, {"Sb": 0.33}]}, "structure": {"cell": {"a": 3.768, "c": 25.195}, "sites": [["Sc", "4e", 0, 0, 0.1745], ["Sc", "4f", "1/3", "2/3", 0.0597], ["Sb", "2c", "1/3", "2/3", 0.25], ["S", "2a", 0, 0, 0], ["S", "4f", "1/3", "2/3", 0.6173]], "relaxed_in": "r²SCAN", "starting_structure": "a calculated one from the Alexandria database", "slab": {"atoms": 64, "thickness_A": 12.9, "surface_cell": {"a": 3.77, "b": 25.48, "gamma": 85.8}}}, "ground_state": {"method": "r²SCAN", "program": "dft", "energy_above_hull_meV_per_atom": 38, "magnetic_order": "none"}, "notes_on_the_results": {"notes": ["Another cut of this face gives 0.96 J/m², as the mean of its two sides."]}, "run_times": {"this_property": ["The learned potential PET-OMat, first guess at the structure, which DFT may not use (16 atoms): 10 s on 4 vCPUs (AMD EPYC).", "The learned potential PET-OMat, screening and relaxations of candidate slabs, 4 runs: from 44 s (at most 112 atoms, 1 face) to 2.3 min (at most 112 atoms, 13 faces) on 16 vCPUs, summing to 5.9 min.", "r²SCAN relaxation in a fixed cell, 2 runs (64 atoms, 20 k-points, cell with vacuum): 91 s (5 steps) and 4.8 min (7 steps) on 16 vCPUs (AMD EPYC).", "r²SCAN single point, 2 runs (64 atoms, 45 k-points, cell with vacuum): 5 to 9 s each on one H100 GPU.", "r²SCAN single point, 2 runs (16 atoms, 945 k-points): 2.4 to 3.3 min each on 4 vCPUs.", "r²SCAN relaxation in a fixed cell, 2 runs (64 atoms, 20 k-points, cell with vacuum): 97 s (6 steps) and 4.7 min (7 steps) on 16 vCPUs (AMD EPYC).", "r²SCAN single point, 3 runs: from 50 s (16 atoms, 900 k-points) to 4.1 min (64 atoms, 45 k-points, cell with vacuum) on 16 vCPUs (AMD EPYC), summing to 7.1 min.", "Together these used 7.2 vCPU-hours and 15 s of an H100.", "These runs were for 4 cuts of its faces together."]}}